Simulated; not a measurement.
{"title": "HBr splitting its H–Br bond, from starts over Al and NH, on AlN(10-10), with one NH₂ on each top Al and one H on each top N", "sort": "an etchant's dissociation", "process": "chemical etching, by neutral molecules or atoms in a vacuum, with no ions, light or solvent", "equation": "*NH + HBr(g) → Br (held as an anion, with a Bader charge of -0.8, near the surface but with no covalent bond to it) + *NH–H", "notation": "A star marks an atom that is bound to the rest of the solid, a dot a dangling bond, and (g) one molecule or atom in the gas.", "surface": "AlN(10-10), with one NH₂ on each top Al and one H on each top N.", "molecules": ["HBr, hydrogen bromide"], "series": [{"series": "A molecule parts over two of the surface's atoms (the proton's relay: none; the surface: AlN(10-10), with one NH₂ on each top Al and one H on each top N; the atoms to which its halves are drawn: Al and NH)", "what_changes": "the etchant", "here": "HBr"}, {"series": "A molecule parts over two of the surface's atoms (the etchant: HBr; the proton's relay: none; the atoms to which its halves are drawn: a cation and NH)", "what_changes": "the surface and its site", "here": "AlN(10-10), with one NH₂ on each top Al and one H on each top N; Al and NH"}], "method": {"slab": "The slab was cut from the bulk crystal, with 4 bilayers and the same ending on its back. That and the lowest 2 bilayers are held. The best arrangements from annealing with the learned potential PET-MAD-S were at most 0.01 eV lower in DFT. For this record DFT relaxed all but the 72 held atoms of the slab's 144 (Al₄₈N₆₀H₃₆), in a periodic cell of 10.56 by 9.95 Å at 118° (0.93 nm²) that is 27.5 Å high.", "dft": "Plane-wave PAW DFT, with a cutoff of 510 eV (around which the plane waves fade out), the Γ point alone, Gaussian smearing of 0.01 eV and a dipole correction. Each gas is one molecule in a box, at the same cutoff. Structures were converged on r²SCAN+rVV10's own forces, to 0.03 eV/Å unless a doubt says otherwise, by our optimiser, in which a learned potential only chooses the next point. Each energy is then a single point with a search for lower electronic states, magnetic ones included. The values in HSE06-D3(BJ), rev-vdW-DF2, RPBE and ωB97M-V are such single points on r²SCAN+rVV10's structures, and not those methods' own minima or saddles. RPBE has no dispersion term, so can put a state that dispersion binds, as it does a large adsorbed molecule, far too high.", "search": "Paths were searched with the potential PET-MAD (PET-MAD-S 1.6, learned from r²SCAN without spin), with D3(BJ) added. From 6 choices of reacting atoms it relaxed 240 poses with the bonds half made, tried to climb from 24 of them to saddles, and drove the bonds from 78 other starts, and found 0 paths. The choices were of these sorts: over two bonded atoms; over two atoms that aren't bonded. A path, or another reaction altogether, may exist. Beside those counts, a second search from 33 new starts, with another learned potential, offered DFT no further path.", "zero_point_terms": "They are harmonic, from the vibrations of 12 atoms at and around the reacting bonds, with all the others held."}, "known_errors": ["This sort of step hasn't been checked against measurements. Where 17 saddles from the same search were set against experiments, mostly for small molecules on silicon and metals, r²SCAN+rVV10's energy from the gas was off by 0.38 eV on average (70% of their mean size), and too low in 16.", "In a random 44 steps with a whole barrier, a harder search from another seed moved that by a mean 0.04 eV (3%), and lowered no highest saddle by over 0.05 eV, but in two it found only a barrier 0.3 or 0.5 eV (5 or 48%) higher. Of eight with a partial or stray path, it lowered one by 1.05 eV (75% of those barriers' mean). Of 11 with no barrier, it gave a saddle in one. ", "Energies are electronic ones, extrapolated to no smearing, with no zero-point, thermal or entropy terms and no spin–orbit coupling. They hold for this slab and coverage, and the slab's size wasn't varied for this case."], "doubts": ["Some of these results are doubtful; see the notes after them."], "reacting_bonds": {"mechanism_searched": "The molecule's Br is drawn towards Al, but may end elsewhere. Its H goes to NH.", "where_the_product's_search_began": "over two bonded atoms", "bonds_to_form": ["N92–H146"], "bonds_to_break": ["Br145–H146"], "pairs_that_the_search_drew_together": ["Al73–Br145"]}, "outcome": "No path for this step was found, so the barrier is unknown. The search ended thus: “The search with the potential found no path.” The product is the lowest that a separate search with the potential found, relaxed by DFT.", "values": [{"quantity": "barrier", "definition": "No path was found.", "eV": null}, {"quantity": "reaction energy, with further reactions", "definition": "The energy of the surface after the step less that of the reactants apart. It's negative where the step releases energy. It isn't that of the equation as written, since other bonds have changed too (in the surface after the step, N92–H116 parted).", "eV": {"r²SCAN+rVV10": -1.68, "HSE06-D3(BJ)": -1.78, "rev-vdW-DF2": -1.54, "RPBE": -1.03, "ωB97M-V": -1.59}, "agreement": "The slab's 4 methods with dispersion agree on the sign, and span 0.24 eV, or 14% of r²SCAN+rVV10's value. RPBE, without dispersion, has the same sign as r²SCAN+rVV10.", "zero_point_term_to_add_eV": {"r²SCAN+rVV10": 0.17}}], "states": {"about": "All of these are r²SCAN+rVV10's, unless a key names another method. An atom's number is its place in the cell, and a bonded neighbour is any atom within about 1.3 times the sum of the covalent radii, which at a saddle can be a mere contact. Energies count from the surface before the step, with any arriving gas far away. Stiff vibrations are the harmonic ones above 1300 cm⁻¹, of the atoms around the reacting bonds alone. A slab's gap and edges are those of the whole thin slab at its k-points, surface states and underside included, so they aren't the material's own. Where a molecule has no bound empty level, its LUMO is a state of its box. The dipole is the whole cell's, and is positive where its positive end is on top.", "in_order": [{"state": "the surface before the step", "is": "a minimum", "stiff_vibrations_per_cm": [3312, 3322], "bonded_neighbours_Å": {"Al73": "N79 1.88, N68 1.88, N92 1.88, N95 1.88", "N92": "H116 1.03, Al73 1.88, Al75 1.88, Al86 1.90"}, "bader_charges_e": {"Al73": 2.5, "N92": -2.1}, "gap_eV": {"r²SCAN+rVV10": 4.15, "HSE06-D3(BJ)": 4.92}, "band_edges_from_the_vacuum_eV": {"r²SCAN+rVV10": {"highest_filled": -5.27, "lowest_empty": -1.12}, "HSE06-D3(BJ)": {"highest_filled": -5.92, "lowest_empty": -1.0}}, "dipole_e_Å": 0.0}, {"state": "the arriving gas", "is": "a molecule of HBr", "lengths_Å": {"Br145–H146": 1.42}, "stiff_vibrations_per_cm": [2637], "bonded_neighbours_Å": {"Br145": "H146 1.42", "H146": "Br145 1.42"}, "bader_charges_e": {"Br145": -0.13, "H146": 0.13}, "homo_lumo_gap_eV": {"r²SCAN+rVV10": 6.8, "HSE06-D3(BJ)": 7.31}}, {"state": "the surface after the step", "is": "a minimum", "energy_eV": -1.68, "lengths_Å": {"N92–H146": 1.03, "Br145–H146": 2.52, "Al73–Br145": 4.05}, "stiff_vibrations_per_cm": [1350, 2969, 3246, 3314], "bonded_neighbours_Å": {"Al73": "N92 1.88, N95 1.88, N79 1.88, N68 1.88", "N92": "H146 1.03, Al75 1.87, Al73 1.88, Al86 1.91", "Br145": "none", "H146": "N92 1.03"}, "bader_charges_e": {"Al73": 2.5, "N92": -2.11, "Br145": -0.76, "H146": 0.4, "sum over the atoms from the gas": -0.36}, "gap_eV": {"r²SCAN+rVV10": 3.78, "HSE06-D3(BJ)": 4.4}, "band_edges_from_the_vacuum_eV": {"r²SCAN+rVV10": {"highest_filled": -6.03, "lowest_empty": -2.25}, "HSE06-D3(BJ)": {"highest_filled": -6.57, "lowest_empty": -2.16}}, "dipole_e_Å": -0.6, "other_bonds_since_the_reactants": "N97–H116 formed, and N92–H116 parted"}]}, "structures": {"about": "Positions in Å of the reacting groups and the atoms that hold them, with the vacuum along +z. The minima and saddles are r²SCAN+rVV10's. The slab is periodic in its plane, so two bonded atoms may be printed a cell apart.", "the surface before the step": "N68 8.49 3.87 14.80; Al73 8.20 4.41 16.58; Al75 10.94 5.87 16.58; N79 7.33 6.07 16.61; Al86 10.77 2.91 17.55; N92 9.86 4.58 17.43; N95 7.13 3.12 17.42; H116 9.66 4.93 18.38", "the surface after the step": "N68 8.49 3.87 14.81; Al73 8.21 4.38 16.60; Al75 10.93 5.86 16.60; N79 7.33 6.05 16.62; Al86 10.79 2.89 17.54; N92 9.88 4.57 17.45; N95 7.13 3.10 17.46; H116 8.71 6.09 19.75; Br145 8.59 4.06 20.62; H146 9.68 4.72 18.45"}, "notes_on_the_results": {"doubts": ["By the surface after the step, N92–H116 parted too. The search didn't ask for that, and the energies include it."]}, "run_times": ["search for the step's paths with the learned potential PET-MAD and D3(BJ), 2 runs (146 atoms): 8,652 to 8,924 s each on 16 vCPUs (AMD EPYC).", "starts for a second search with the learned potential PET-MAD and D3(BJ), 2 runs (146 atoms): 301 to 414 s each on 8 vCPUs (AMD EPYC, Intel Xeon).", "searches for saddles and their ends with a learned potential, and not DFT, 2 runs (146 atoms): 35 to 45 s each on one shared H100.", "search for the lowest product with the learned potential PET-MAD and D3(BJ) (146 atoms): 465 s on 16 vCPUs (Intel Xeon).", "r²SCAN+rVV10 relaxation, with the learned potential PET-MAD choosing the steps, 2 runs (144 to 146 atoms): 41 to 78 s each on 16 vCPUs (AMD EPYC, Intel Xeon 6975P-C).", "r²SCAN+rVV10 single point, with a search for lower electronic states, 2 runs (144 to 146 atoms): 40 to 60 s each on 16 vCPUs (AMD EPYC, Intel Xeon).", "r²SCAN+rVV10 relaxation of a molecule in the DFT code, with the learned potential PET-MAD choosing the steps (2 atoms): 11 s on 8 vCPUs (AMD EPYC).", "r²SCAN+rVV10 single point of a molecule in the DFT code, with a search for lower electronic states (2 atoms): 13 s on 8 vCPUs (AMD EPYC).", "rev-vdW-DF2 single point of a molecule in the DFT code, with a search for lower electronic states (2 atoms): 11 s on 8 vCPUs (AMD EPYC).", "RPBE single point of a molecule in the DFT code, with a search for lower electronic states (2 atoms): 6 s on 8 vCPUs (AMD EPYC).", "HSE06-D3(BJ) single point of a molecule in the DFT code, with a search for lower electronic states (2 atoms): 15 s on 8 vCPUs (AMD EPYC).", "ωB97M-V single point of a molecule in the DFT code, with a search for lower electronic states (2 atoms): 37 s on 8 vCPUs (AMD EPYC).", "rev-vdW-DF2 single point, with a search for lower electronic states, 2 runs (144 to 146 atoms): 26 to 28 s each on 16 vCPUs (AMD EPYC).", "RPBE single point, with a search for lower electronic states, 2 runs (144 to 146 atoms): 21 to 51 s each on 16 vCPUs (Intel Xeon).", "HSE06-D3(BJ) single point, with a search for lower electronic states, 2 runs (144 to 146 atoms): 91 to 118 s each on 16 vCPUs (AMD EPYC, Intel Xeon).", "ωB97M-V single point, with a search for lower electronic states, 2 runs (144 to 146 atoms): 586 to 1,594 s each on 16 vCPUs (Intel Xeon).", "r²SCAN+rVV10 force constants by finite differences in the DFT code, 2 runs (144 to 146 atoms): 458 to 573 s each on 16 vCPUs (AMD EPYC 9755).", "r²SCAN+rVV10 force constants by finite differences in the DFT code (2 atoms): 19 s on 8 vCPUs (AMD EPYC)."]}